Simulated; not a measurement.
{"formula": "Sr3Rh4Sb4", "space_group": "Immm", "property": "Mössbauer parameters", "of": {"nucleus": "121Sb"}, "method": {"name": "r²SCAN", "program": "dft", "known_error": "In our tests its isomer shifts missed 16 measured ones by 0.5 mm/s on average, and its quadrupole couplings missed 83 measured ones of various elements, three of them Sb's, by 10% in the median."}, "notes": ["The parameters are for atoms at rest. Velocities are for the γ ray of 37.13 keV. The coupling is eQVzz, for the ground level's tabulated quadrupole moment Q of −543 mb (Stone, IAEA, INDC(NDS)-0833, 2021). A site's number counts its element's sites in the structure's order.", "The isomer shift is against InSb, from the density at the nucleus by a straight line that is fitted to the measured shifts of 16 sites. In our tests that line put InSb itself at +0.47 mm/s, and not at zero. How well it ranks similar crystals hasn't been tested.", "Spin–orbit coupling is left out, which can move the gradients at and beside Sb. In our tests it moved some heavy elements' by next to nothing, and Bi's in Bi₂Se₃ by over half."], "structure": {"cell": {"a": 4.453, "b": 4.52, "c": 26.626}, "sites": [["Sr", "2a", 0, 0, 0], ["Sr", "4j", 0.5, 0, 0.1468], ["Rh", "4i", 0, 0, 0.2485], ["Rh", "4j", 0.5, 0, 0.3983], ["Sb", "4i", 0, 0, 0.4456], ["Sb", "4j", 0.5, 0, 0.3024]], "relaxed_in": "r²SCAN", "starting_structure": "a calculated one from the Alexandria database"}, "values": {"sites": {"Sb1": {"isomer_shift_mm_per_s": 1.0, "quadrupole_coupling_mm_per_s": -11.32, "Vzz_1e21_V_per_m2": 25.8, "asymmetry": 0.18, "Vzz_axis": "along c"}, "Sb2": {"isomer_shift_mm_per_s": 1.91, "quadrupole_coupling_mm_per_s": 3.67, "Vzz_1e21_V_per_m2": -8.38, "asymmetry": 0.29, "Vzz_axis": "along c (towards a neighbouring Rh)"}}, "mean_isomer_shift_mm_per_s": 1.46}, "ground_state": {"method": "r²SCAN", "program": "dft", "energy_above_hull_meV_per_atom": 25, "magnetic_order": "none"}, "notes_on_the_results": {"notes": ["By Löwdin's projections, Sb1's valence shell holds 1.47 s and 3.55 p electrons, of which the p orbital along the axis of Vzz holds 1.00 electrons, and the two across it 1.28 each on average; Sb2's valence shell holds 1.46 s and 3.39 p electrons, of which the p orbital along the axis of Vzz holds 1.14 electrons, and the two across it 1.12 each on average. These counts move charge from anions to cations, so they compare only between sites with like neighbours, and to about 0.03 electron. In our tests such counts followed large changes of a gradient, but not always those of about 10%. In a few test crystals an s electron was worth about −19 mm/s of shift, and a p electron +1."]}, "run_times": {"this_property": ["r²SCAN single point with electric field gradients (11 atoms, 675 k-points): 26 s on 16 vCPUs (AMD EPYC).", "r²SCAN single point with electric field gradients (11 atoms, 324 k-points): 43 s on 4 vCPUs (AMD EPYC).", "r²SCAN single point (11 atoms, 324 k-points): 59 s on 4 vCPUs (AMD EPYC).", "Together these used 14 vCPU-minutes."]}}